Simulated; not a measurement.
{"formula": "VMnRh4Ga2", "space_group": "P4/mmm", "property": "magnetocrystalline anisotropy and orbital moments", "method": {"name": "r²SCAN with spin–orbit coupling, in the projected form, by second variation, summed by tetrahedra", "program": "dft", "known_error": "On 20 ferromagnetic metals in our tests, given their measured structures and orders, it had the measured easy direction for 16 and the anisotropy constant within a factor of two for 10, but another order can reverse its sign. r²SCAN has no unique form for spins that can tilt. On 60 random magnets with small cells, in the DFT code but with smearing, older PAW data and coarser k-meshes, the spin–orbit part in its multicollinear form, which we trust less, differed from the projected form's by a median of 21%, and had the other sign for 6. In the projected form, second variation came within 10% of self-consistent runs for 56 of the 58 of those that had both."}, "notes": ["The anisotropy is for 0 K, and includes the dipolar energy. We haven't tested the orbital moments against measurements.", "An element's sites are numbered as they come in the structure.", "The remaining notes are on the crystal's structure and ground state.", "r²SCAN can give a metal moments that are too large, or that the real one lacks, and can choose the wrong order."], "structure": {"cell": {"a": 4.255, "c": 6.04}, "sites": [["V", "1a", 0, 0, 0], ["Mn", "1d", 0.5, 0.5, 0.5], ["Rh", "4i", 0, 0.5, 0.2452], ["Ga", "1b", 0, 0, 0.5], ["Ga", "1c", 0.5, 0.5, 0]], "relaxed_in": "r²SCAN", "starting_structure": "a calculated one from the Open Quantum Materials Database"}, "values": {"anisotropy_constant_MJ_per_m3": -0.71, "anisotropy_energy_meV_per_magnetic_atom": -0.24, "easy_plane_at_right_angles_to": "c", "direction_is_clear_of_the_k_point_error": true, "field_that_turns_it_out_of_the_plane_T": 2.8, "spin_magnetisation_T": 0.65, "orbital_moments_μB": {"spins along c": {"V": 0.005, "Mn": 0.019, "Rh": 0.001}, "spins along a": {"V": 0.004, "Mn": 0.021, "Rh": 0.004}}}, "ground_state": {"method": "r²SCAN", "program": "dft", "energy_above_hull_meV_per_atom": 0, "magnetic_order": "ferromagnetic"}, "notes_on_the_results": {"notes": ["Spin–orbit coupling is added to the collinear state by second variation. In r²SCAN the spin moments within atomic spheres are V 1.03, Mn 3.91, Rh 0.29, Ga1 −0.04 μB. The magnetic atoms are taken to be those of V and Mn.", "The spins lie in the plane at right angles to c. Along c they cost 0.242 meV per magnetic atom more, so K = −0.71 MJ/m³, to within about 0.05 from the k-points and how they are summed.", "In meV per magnetic atom, the energy along a less that along c is made of −0.270 from spin–orbit coupling in second variation with smearing, +0.034 from removing the smearing and −0.006 from the dipolar fields between the atoms (without a sample's shape). Half the change in each element's spin–orbit energy is V −0.033, Mn −0.026, Rh −0.208, Ga +0.007. That splits what two elements cause together equally between them, and would add up to the first part if second order were exact.", "Orbital moments are means over a site's atoms, projected on orthogonalised (Löwdin) atomic orbitals, in second variation, and positive where parallel to the atom's spin.", "As a magnet it has no easy axis, and so no magnetic hardness.", "The dipolar part is summed over the spin density of the run without spin–orbit coupling. It leaves out each atom's field on itself, taking an atom to be all the points that lie nearest to it. With touching spheres as the atoms, it would be −0.005 meV per magnetic atom, in place of −0.006.", "In its projected form, r²SCAN sees the spin density only along the direction that is being tested, so a tilt of the spins away from that direction has no exchange field.", "The finest k-mesh has 11,664 points. The directions' energies are summed on it by tetrahedra, which have no smearing but converge more slowly with the k-mesh. The density, the spin and orbital moments and the elements' shares have a Gaussian smearing of 0.1 eV. The PAW data and the cutoff, of 528 eV, are the defaults of the DFT code."]}, "run_times": {"this_property": ["r²SCAN single point (8 atoms, 432 k-points, spin-polarised): 26 s on 4 vCPUs (Intel Xeon).", "NumPy and SciPy, dipolar sum over the spin density: 5 s on 4 vCPUs (Intel Xeon).", "r²SCAN single point with force-theorem magnetic anisotropy, continued from the converged state, 2 runs (8 atoms, 432 k-points, spin-polarised): 3.1 min (3,456-point k-mesh for the non-self-consistent bands) and 7.0 min (11,664-point k-mesh for the non-self-consistent bands) on 4 vCPUs (Intel Xeon).", "Together these used 42 vCPU-minutes."]}}